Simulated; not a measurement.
{"formula": "Ba2CeReO6", "space_group": "C2/m", "property": "relaxed structure and formation energy", "method": {"name": "r²SCAN+U (U = 1 eV on Ce)", "program": "dft", "known_error": "On oxides and halides of Ce and uranium in our tests, it missed measured formation enthalpies by 0.04 eV per atom on average."}, "notes": ["A learned potential took the relaxation's first steps, and DFT finished it. No distortion of lower symmetry was looked for, except any that an order of spins or orbitals brings, so the crystal may be unstable against one.", "The values with spin–orbit coupling rest on a further run, with no atom moved and the spins started along c. All the others leave it out.", "The hull is built from a list of measured and predicted phases of these elements, in the same method. Most of those were relaxed by a learned potential and then loosely by DFT, which in a few left the potential's cell as it was.", "The energies of the metals with a U, and of O₂, F₂ and Cl₂, each have a shift that is fitted to measured formation enthalpies.", "A label such as O1 counts that element's sites, in the structure's order.", "The formation energy is relative to bcc Ba, Ce's fitted energy, hcp Re and O₂'s fitted energy.", "Its gap is called direct or indirect in the zone of the magnetic cell, which is twice as large as the crystal's primitive cell and folds its bands.", "Its two gaps alone don't show whether spin–orbit coupling has inverted the bands.", "The formation energy isn't corrected for spin–orbit coupling.", "The magnetic orders were compared without spin–orbit coupling, which is strong on Re, and can change which is lowest.", "r²SCAN+U can choose the wrong magnetic order, or give one to a crystal that really has none."], "caution": "Some of these results are doubtful; see the notes after them.", "values": {"formation_energy_eV_per_atom": -2.965, "energy_above_hull_meV_per_atom": 10, "band_gap_eV": 0.33, "gap_is_direct": true, "least_direct_gap_eV": 0.33, "density_g_per_cm3": 7.56, "volume_Å3_per_atom": 15.31, "magnetic_order": "antiferromagnetic", "kind_of_order_is_decided_in_this_method": true, "net_moment_μB_per_formula_unit": 0.0, "band_gap_with_spin_orbit_eV": 0.29, "dimensions_of_bonding": 3, "is_polar": false, "nearest_neighbours_Å": {"Re–O": 2.01, "Ce–O": 2.25, "Ba–O": 2.83}, "neighbours": {"Ba": "12 O at 2.83 to 3.19 Å [BaO₁₂ cuboctahedron]", "Ce": "6 O at 2.25 Å [CeO₆ octahedron]", "Re": "6 O at 2.01 Å [ReO₆ octahedron]", "O1": "1 Re at 2.01 Å, 1 Ce at 2.25 Å and 4 Ba (1 at 2.83, 2 at 3.01 and 1 at 3.19 Å)", "O2": "1 Re at 2.01 Å, 1 Ce at 2.25 Å and 4 Ba (2 at 2.91, 1 at 3.09 and 1 at 3.11 Å)"}, "shortest_distances_of_other_pairs_Å": {"Ba–Re": 3.67, "Ba–Ce": 3.68}, "lowest_mixture_of_other_formulas": [{"formula": "Ba11Re4O24", "space_group": "I4_1/a", "share_of_atoms": 0.6, "formation_energy_eV_per_atom": -2.76, "structure_is_by_analogy": true}, {"formula": "CeO2", "space_group": "Fm-3m", "share_of_atoms": 0.208, "formation_energy_eV_per_atom": -3.768, "structure_is_from": "the Materials Project"}, {"formula": "BaCeO3", "space_group": "Pnma", "share_of_atoms": 0.154, "formation_energy_eV_per_atom": -3.486, "structure_is_from": "the Materials Project"}, {"formula": "Re", "share_of_atoms": 0.038}], "energy_above_that_mixture_meV_per_atom": 10}, "structure": {"cell": {"a": 10.404, "b": 5.998, "c": 6.019, "beta": 125.4}, "sites": [["Ba", "4i", 0.2495, 0, 0.7501], ["Ce", "2a", 0, 0, 0], ["Re", "2d", 0, 0.5, 0.5], ["O", "4i", 0.2646, 0, 0.2952], ["O", "8j", 0.0156, 0.2641, 0.7508]], "relaxed_in": "r²SCAN+U (U = 1 eV on Ce)", "before_relaxation": {"source": "a calculated one, made by putting other elements into a structure from the Materials Project or the Crystallography Open Database and relaxing it with the learned potential PET-OMat", "space_group": "C2/m", "cell": {"a": 10.488, "b": 6.046, "c": 6.063, "beta": 125.19}, "sites": [["Ba", "4i", 0.2496, 0, 0.7495], ["Ce", "2a", 0, 0, 0], ["Re", "2d", 0, 0.5, 0.5], ["O", "4i", 0.264, 0, 0.2826], ["O", "8j", 0.0092, 0.2637, 0.7452]]}}, "notes_on_the_results": {"notes": ["Through its 12 O, Ba shares faces with 6 Ba, 4 Ce and 4 Re, and corners with 12 Ba. Through its 6 O, Ce shares faces with 8 Ba, and corners with 6 Re. Through its 6 O, Re shares faces with 8 Ba, and corners with 6 Ce.", "Another structure of this formula, one built by analogy with a form of Ba₂GdReO₆, in space group Fm-3m, is level with the crystal, and has nearly the same volume.", "Occupations of the f shells' natural orbitals, out of 1 for each spin, with U = 1 eV on Ce: Ce, majority 0.13, 0.12, 0.11 × 2, 0.05 × 2, 0.00 and minority 0.10 × 2, 0.07, 0.05 × 2, 0.03, 0.00.", "The crystal has moments on Re, which has no U, and in our tests on such compounds the gap in r²SCAN+U was typically a third of HSE06's."]}, "run_times": {"relaxation_and_ground_state": ["r²SCAN+U single point, 10 runs: from 16 s (10 atoms, 72 k-points, light settings) to 44 s (20 atoms, 36 k-points, spin-polarised, light settings) on 4 vCPUs (AMD EPYC), summing to 5.1 min.", "r²SCAN+U single point, 8 runs (spin-polarised): from 22 s (20 atoms, 54 k-points, light settings) to 77 s (20 atoms, 120 k-points) on 16 vCPUs (AMD EPYC), summing to 4.9 min.", "r²SCAN+U search for the lowest filling of the orbitals (10 atoms, 16 k-points, spin-polarised, light settings): 11 s on 4 vCPUs (AMD EPYC).", "r²SCAN+U relaxation (10 atoms, 5×5×5 k-mesh, spin-polarised, 8 steps): 74 s on 16 vCPUs (AMD EPYC).", "r²SCAN+U single point with band energies, 4 runs (20 atoms, spin-polarised): from 28 s (36 k-points, bands at 12 k-points) to 3.0 min (120 k-points, bands at 239 k-points) on 16 vCPUs, summing to 6.7 min.", "r²SCAN+U+SOC single point with band energies, 2 runs (20 atoms, 36 k-points): 3.2 min (bands at 12 k-points) and 12 min (with a search for the band edges over many further k-points) on 16 vCPUs (AMD EPYC).", "Together these used 7.8 vCPU-hours."]}}